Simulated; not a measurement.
{"formula": "Sr2Pd21As6", "space_group": "Fm-3m", "property": "relaxed structure and formation energy", "method": {"name": "r²SCAN", "program": "dft", "known_error": "On compounds other than oxides and halides in our tests, it missed measured formation enthalpies by 0.06 eV per atom and volumes by 1.6% on average. Its competing phases and elements may have used any of our builds. Put on one zero, their energies agreed within 0.13 meV per atom in nine of ten, but about one magnetic run in fifty ended in another state."}, "notes": ["A learned potential took the relaxation's first steps, and DFT finished it. No distortion of lower symmetry was looked for, except any that an order of spins or orbitals brings, so the crystal may be unstable against one.", "The hull is built from a list of measured and predicted phases of these elements, in the same method. Most of those were relaxed by a learned potential and then loosely by DFT, which in a few left the potential's cell as it was.", "In our tests the cohesive energies of 22 transition metals missed by 0.4 eV per atom on average, and a compound carries its elements' errors in proportion.", "The states at the Fermi level are averaged over about 0.1 eV.", "A label such as Pd1 counts that element's sites, in the structure's order.", "The formation energy is relative to fcc Sr (ferromagnetic in r²SCAN, unlike the real metal; the moments lower that metal by about 8 meV per Sr atom), fcc Pd (ferromagnetic in r²SCAN, unlike the real metal; the moments lower that metal by about 10 meV per Pd atom) and black As (not its usual form).", "Our list of phases has no other structure of this formula, so none was compared."], "structure": {"cell": {"a": 12.469}, "sites": [["Sr", "8c", 0.25, 0.25, 0.25], ["Pd", "4a", 0, 0, 0], ["Pd", "32f", 0.3867, 0.3867, 0.3867], ["Pd", "48h", 0, 0.1736, 0.1736], ["As", "24e", 0.261, 0, 0]], "relaxed_in": "r²SCAN", "before_relaxation": {"source": "a guess, made by putting other elements into another crystal's structure, and relaxing or resizing it with learned potentials", "space_group": "Fm-3m", "cell": {"a": 12.493}, "sites": [["Sr", "8c", 0.25, 0.25, 0.25], ["Pd", "4a", 0, 0, 0], ["Pd", "32f", 0.387, 0.387, 0.387], ["Pd", "48h", 0, 0.173, 0.173], ["As", "24e", 0.2608, 0, 0]]}}, "values": {"formation_energy_eV_per_atom": -0.479, "energy_above_hull_meV_per_atom": 0, "cohesive_energy_eV_per_atom": 4.17, "band_gap_eV": 0.0, "states_at_fermi_level_per_eV_per_atom": 0.28, "unenhanced_sommerfeld_coefficient_mJ_per_K2_per_mol_of_atoms": 0.65, "density_g_per_cm3": 9.8, "volume_Å3_per_atom": 16.71, "magnetic_order": "none", "dimensions_of_bonding": 3, "is_polar": false, "nearest_neighbours_Å": {"Pd–As": 2.42, "Pd–Pd": 2.69, "Sr–Pd": 2.95}, "neighbours": {"Sr": "16 Pd (4 at 2.95 and 12 at 3.40 Å)", "Pd1": "12 Pd at 3.06 Å and 6 As at 3.25 Å [PdAs₆ octahedron]", "Pd2": "3 As at 2.54 Å, 9 Pd (3 at 2.83 and 6 at 3.10 Å) and 1 Sr at 2.95 Å", "Pd3": "2 As at 2.42 Å (143° apart), 10 Pd (1 at 2.69, 5 at 3.06 and 4 at 3.10 Å) and 2 Sr at 3.40 Å", "As": "9 Pd (4 at 2.42, 4 at 2.54 and 1 at 3.25 Å) [AsPd₈ square antiprism]"}, "lowest_mixture_of_other_formulas": [{"formula": "Pd3As", "space_group": "I-4", "share_of_atoms": 0.345, "formation_energy_eV_per_atom": -0.368, "structure_is_from": "the Materials Project"}, {"formula": "SrPd3As", "space_group": "I4_1md", "share_of_atoms": 0.345, "formation_energy_eV_per_atom": -0.761, "structure_is_by_analogy": true}, {"formula": "Pd5As", "space_group": "C2/m", "share_of_atoms": 0.31, "formation_energy_eV_per_atom": -0.273, "structure_is_from": "the Materials Project"}], "energy_above_that_mixture_meV_per_atom": -5}, "notes_on_the_results": {"notes": ["Through its 6 As, Pd1 shares edges with 12 Pd, and corners with 24 Pd (Pd–As–Pd 128°). Through its 3 As, Pd2 shares edges with 3 Pd, and corners with 18 Pd (Pd–As–Pd 77 to 141°). Through its 2 As, Pd3 shares an edge with 1 Pd, and corners with 14 Pd (Pd–As–Pd 77 to 141°). That count leaves out Sr.", "The relaxed crystal is itself among the listed phases, one built by analogy with a form of Ca₂Pd₂₁As₆.", "No lower state came from starting with parallel spins."]}, "run_times": {"relaxation_and_ground_state": ["The learned potential PET-MAD, first guess at the structure, which DFT may not use (29 atoms): 6 s on 4 vCPUs (AMD EPYC).", "r²SCAN single point, 4 runs (29 atoms): from 20 s (4×4×4 k-mesh, light settings) to 38 s (4×4×4 k-mesh, spin-polarised, light settings) on 4 vCPUs (Intel Xeon), summing to 2.1 min.", "r²SCAN single point (29 atoms, 6×6×6 k-mesh): 19 s on 16 vCPUs (Intel Xeon).", "r²SCAN relaxation (29 atoms, 5×5×5 k-mesh, 5 steps): 22 s on 16 vCPUs (Intel Xeon).", "r²SCAN single point with band energies (29 atoms, 5×5×5 k-mesh, bands at 32 k-points): 22 s on 16 vCPUs (Intel Xeon).", "Together these used 25 vCPU-minutes."]}}